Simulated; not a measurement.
{"formula": "(NH4)2Fe(C2O4)Cl3·2H2O", "space_group": "P2_1/m", "property": "Bader charges", "method": {"name": "r²SCAN+U+rVV10 (U = 2.5 eV on Fe), with Bader's analysis of the density", "program": "our DFT code", "known_error": "In our tests on over 100 crystals, our DFT code's and VASP's mean charges of an element differed by 0.01 e in the median, and by about 0.3 e at most, in perchlorates, where our DFT code's match a calculation with all the electrons."}, "notes": ["Sites are numbered by element in the order of the structure's list, and are given only where an element's atoms differ by 0.05 e or more.", "A Bader charge is not an oxidation state: in a salt it's usually smaller, and in an alloy it also counts how the atoms share the space.", "Our own script averages the atoms' charges, and gives any maximum of the density on a bond between two like atoms of a non-metal or metalloid to those atoms.", "The remaining notes are on the crystal's structure and ground state.", "In our tests on oxides, the gap in r²SCAN with a U missed measured ones by 0.5 eV on average, and was about as often too wide as too narrow.", "r²SCAN+U+rVV10 can choose the wrong magnetic order, or give one to a crystal that really has none."], "caution": "The crystal's structure or ground state is in some doubt; see the notes after the results.", "structure": {"cell": {"a": 8.801, "b": 7.416, "c": 9.122, "beta": 100.65}, "sites": [["N", "2e", 0.1567, 0.25, 0.4097], ["N", "2e", 0.5438, 0.25, 0.0734], ["H", "2e", 0.0662, 0.25, 0.4666], ["H", "2e", 0.2665, 0.25, 0.4789], ["H", "2e", 0.4655, 0.25, 0.6738], ["H", "2e", 0.5472, 0.25, 0.5381], ["H", "2e", 0.4491, 0.25, 0.1233], ["H", "2e", 0.5056, 0.25, 0.9606], ["H", "4f", 0.0654, 0.6407, 0.9009], ["H", "4f", -0.1517, 0.6382, 0.6569], ["H", "4f", 0.3919, 0.6351, 0.8934], ["Fe", "2e", 0.8802, 0.25, 0.8081], ["C", "4f", 0.1944, 0.1457, 0.8165], ["O", "2e", 0.4466, 0.25, 0.5663], ["O", "2e", 0.9439, 0.25, 0.0407], ["O", "4f", 0.062, 0.0718, 0.8133], ["O", "4f", 0.3183, 0.0679, 0.8213], ["Cl", "2e", 0.8355, 0.25, 0.5433], ["Cl", "4f", 0.2856, 0.5125, 0.1769]], "relaxed_in": "r²SCAN+U+rVV10 (U = 2.5 eV on Fe)", "starting_structure": "a measured one from the Crystallography Open Database"}, "values": {"mean_charges_e": {"N": -1.18, "H": 0.54, "Fe": 1.84, "C": 1.74, "O": -1.25, "Cl": -0.67}, "charges_of_unlike_sites_e": {"H1": 0.48, "H2": 0.56, "H3": 0.61, "H4": 0.61, "H5": 0.47, "H6": 0.49, "H7": 0.65, "H8": 0.48, "H9": 0.53, "O1": -1.21, "O2": -1.27, "O3": -1.26, "O4": -1.24}, "mean_basin_volumes_Å3": {"N": 16.2, "H": 2.5, "Fe": 8.4, "C": 5.2, "O": 17.1, "Cl": 32.2}}, "ground_state": {"method": "r²SCAN+U+rVV10", "program": "our DFT code", "energy_above_hull_meV_per_atom": 59, "magnetic_order": "antiferromagnetic"}, "notes_on_the_results": {"notes": ["The basins leave out 4% of the cell, where the density is under 0.001 electrons per bohr³.", "The remaining notes are on the crystal's structure and ground state.", "The crystal's relaxation moved far from the starting structure."]}, "run_times": {"this_property": ["Our DFT code, r²SCAN+U+rVV10 single point with Bader charges (52 atoms, 72 k-points, spin-polarised): 3.7 min on 16 vCPUs (Intel Xeon)."]}}